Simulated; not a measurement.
{"subject": "Segregation of Ru to the coincidence interface of Cu(111) with N-terminated wurtzite AlN(000-1)", "series": ["Guests at the coincidence interface of Cu(111) with N-terminated wurtzite AlN(000-1), in which the guest changes", "Ru at the interfaces of Cu (fcc), in which the other material or the faces that meet changes"], "method": "Plane-wave PAW r²SCAN, at a cutoff of 510 eV, with no spin–orbit coupling, zero-point energy or entropy. The periodic cell has 160 sites and one guest for every 0.72 nm² of the interface, 9.1 Å from its images. Its size is fixed, and its second interface, whose atoms are held, is 14.5 Å away across the Cu. The learned potential PET-MAD proposed forms at the interface from 24 starts. r²SCAN relaxed 7 of those forms, mostly the likeliest to be lowest. The perfect crystal, in a cell of 108 sites, was searched likewise. The starts had the guest both on sites and in holes, and an atom that it replaces goes to the perfect crystal. A guest beside a vacancy wasn't tried, and a large one may lie lower there. Nor was it tried on the sites of the AlN or inside that, where it may lie lower. Relaxations ran to 0.015 eV/Å, looser than the program's default, on 6 k-points with a Gaussian smearing of 0.25 eV. Each energy is a single point on 34 k-points, at a smearing of 0.15 eV, with a search for lower electronic states, extrapolated to no smearing. In those the program solves a few k-points and interpolates to the rest, which isn't its default, and the search's trials take a coarser mesh. The other cells' meshes are about as dense. The other methods are such single points on r²SCAN's lowest structures, scaled to their own volume of Cu: PBEsol (480 eV, lengths × 0.9964) and RPBE (480 eV, lengths × 1.0269). Neighbours are an element's atoms up to 1.25 times as far as its nearest. A segregation energy is a form's energy less that of the guest's lowest form in the perfect crystal, so a negative one means that the interface binds it. Whether the guest would dissolve or precipitate isn't tested.", "known_errors": "In our tests on 6 cases at interfaces, twice the area moved the lowest segregation energy by 0.04 eV on average (8% of the mean size, and at most 0.11 eV), and the change in the work of separation by 0.07 eV on average (8% of the mean size, and at most 0.18 eV). Harder searches on other potentials found a form over 0.05 eV lower, in the bulk or at the interface, in none of 20 random cases, and on the faces in 4 of 20. None of those tests had a compound wire or SiO2. ", "lab_check": "Too few measurements could be compared to pass or fail our segregation energies at interfaces. Against the only one, a loosely measured enthalpy at Al's interface with Al₂O₃, r²SCAN bound the guest too weakly, by 57% of the measured size.", "clean_interface": {"method": "r²SCAN", "surface_cells_of_wire_and_partner": [13, 9], "angle_between_their_shortest_lattice_vectors_deg": 13.9, "wire_strain_percent": 0, "partner_principal_strains_percent": [-2.2, -2.2], "wire_thickness_A": 14.5, "partner_thickness_A": 10.3, "wire_atoms_in_a_full_layer": 13, "wire_atoms_added_at_the_interface": -3, "wires_outer_layers": [{"atoms": 10, "spacing_from_the_partners_first_layer_A": 1.85}], "pairs_across_the_interface": {"Cu-Al": {"shortest_A": 2.76, "within_3.04_A": {"pairs_per_nm2": 25.0, "mean_A": 2.9}}, "Cu-N": {"shortest_A": 1.92, "within_2.44_A": {"pairs_per_nm2": 16.7, "mean_A": 2.06}}}, "work_of_separation_J_m2": 4.02, "parted_face": "The faces keep the interface's own arrangement or number of atoms, so they aren't both perfect.", "work_of_adhesion_against_a_perfect_face_J_m2": 3.29, "work_of_parting_one_layer_within_the_wire_J_m2": 3.4, "found_by": "learned potentials' searches over translations and the number of the wire's atoms, with the lowest forms relaxed in r²SCAN. The orientation and termination were chosen, and the interface was kept sharp."}, "in_the_perfect_crystal": [{"form": "in place of Cu", "r²SCAN": {"site_without_the_guest": {"neighbours": "12 Cu at a mean 2.53 Å", "Voronoi_volume_A3": 11.4}, "guest_to_neighbours_A": {"Cu": [2.55, 2.55, 2.56, 2.56, 2.56, 2.56, 2.56, 2.56, 2.56, 2.56, 2.56, 2.56]}, "guest_Voronoi_volume_A3": 11.8, "largest_move_of_the_host_A": 0.03, "guest_Bader_charge_e": -0.25, "guest_Hirshfeld_moment_muB": 0.0}, "PBEsol": {"guest_Hirshfeld_moment_muB": 0.0}, "RPBE": {"guest_Hirshfeld_moment_muB": 0.0}}], "at_the_interface": [{"form": "in place of Cu, 2.9 Å from the plane (the tightest site)", "such_places_per_nm2": 1.39, "r²SCAN": {"site_without_the_guest": {"neighbours": "12 Cu at a mean 2.52 Å", "Voronoi_volume_A3": 11.3}, "guest_to_neighbours_A": {"Cu": [2.52, 2.52, 2.52, 2.53, 2.53, 2.53, 2.54, 2.55, 2.55, 2.58, 2.58, 2.58]}, "guest_Voronoi_volume_A3": 11.6, "largest_move_of_the_host_A": 0.07, "guest_Bader_charge_e": -0.27, "guest_Hirshfeld_moment_muB": 0.0, "segregation_energy_eV": -0.26}, "PBEsol": {"guest_Hirshfeld_moment_muB": 0.0}, "RPBE": {"guest_Hirshfeld_moment_muB": 0.0}}, {"form": "in place of Cu, 2.9 Å from the plane", "such_places_per_nm2": 4.17, "r²SCAN": {"site_without_the_guest": {"neighbours": "12 Cu at a mean 2.53 Å", "Voronoi_volume_A3": 11.4}, "guest_to_neighbours_A": {"Cu": [2.51, 2.52, 2.53, 2.54, 2.54, 2.54, 2.55, 2.55, 2.56, 2.57, 2.59, 2.61]}, "guest_Voronoi_volume_A3": 11.7, "largest_move_of_the_host_A": 0.11, "guest_Bader_charge_e": -0.27, "guest_Hirshfeld_moment_muB": 0.0, "segregation_energy_eV": -0.19}}, {"form": "in place of Cu, 2.9 Å from the plane", "such_places_per_nm2": 4.17, "r²SCAN": {"site_without_the_guest": {"neighbours": "11 Cu at a mean 2.52 Å", "Voronoi_volume_A3": 11.9}, "guest_to_neighbours_A": {"Cu": [2.46, 2.5, 2.52, 2.53, 2.55, 2.55, 2.56, 2.57, 2.57, 2.59, 2.61, 2.97]}, "guest_Voronoi_volume_A3": 12.0, "largest_move_of_the_host_A": 0.41, "guest_Bader_charge_e": -0.25, "guest_Hirshfeld_moment_muB": 0.0, "segregation_energy_eV": 0.0}}, {"form": "in place of Cu, 2.9 Å from the plane", "such_places_per_nm2": 4.17, "r²SCAN": {"site_without_the_guest": {"neighbours": "11 Cu at a mean 2.52 Å", "Voronoi_volume_A3": 12.1}, "guest_to_neighbours_A": {"Cu": [2.5, 2.52, 2.52, 2.55, 2.56, 2.56, 2.58, 2.58, 2.59, 2.59, 2.6]}, "guest_Voronoi_volume_A3": 12.6, "largest_move_of_the_host_A": 0.17, "guest_Bader_charge_e": -0.18, "guest_Hirshfeld_moment_muB": 0.0, "segregation_energy_eV": 0.05}}, {"form": "in place of Cu, 3.0 Å from the plane", "such_places_per_nm2": 4.17, "r²SCAN": {"site_without_the_guest": {"neighbours": "11 Cu at a mean 2.51 Å", "Voronoi_volume_A3": 11.7}, "guest_to_neighbours_A": {"Cu": [2.44, 2.51, 2.52, 2.53, 2.53, 2.54, 2.55, 2.57, 2.58, 2.58, 2.58]}, "guest_Voronoi_volume_A3": 12.0, "largest_move_of_the_host_A": 0.1, "guest_Bader_charge_e": -0.24, "guest_Hirshfeld_moment_muB": 0.0, "segregation_energy_eV": 0.06}}, {"form": "in place of Cu, 1.0 Å from the plane (the roomiest site)", "such_places_per_nm2": 4.17, "r²SCAN": {"site_without_the_guest": {"neighbours": "1 N at a mean 1.92 Å and 7 Cu at a mean 2.64 Å", "Voronoi_volume_A3": 14.1}, "guest_to_neighbours_A": {"N": [1.99], "Cu": [2.43, 2.55, 2.55, 2.61, 2.65, 2.73, 2.74]}, "guest_Voronoi_volume_A3": 13.9, "largest_move_of_the_host_A": 0.23, "guest_Bader_charge_e": 0.29, "guest_Hirshfeld_moment_muB": 1.7, "segregation_energy_eV": 0.58}}, {"form": "interstitial, 0.8 Å from the plane", "such_places_per_nm2": 4.17, "r²SCAN": {"nearest_site_of_the_clean_cell_A": 1.65, "guest_to_neighbours_A": {"N": [2.26, 2.28], "Cu": [2.47, 2.54, 2.54, 2.56, 2.58, 2.6, 2.61, 2.67], "Al": [2.67, 3.13, 3.14]}, "guest_Voronoi_volume_A3": 12.1, "largest_move_of_the_host_A": 0.89, "guest_Bader_charge_e": 0.2, "guest_Hirshfeld_moment_muB": 0.85, "segregation_energy_eV": 0.59}}], "lowest_form": {"segregation_energy_eV": {"r²SCAN": -0.26, "PBEsol": -0.23, "RPBE": -0.26}, "agreement": "The methods agree on the sign. In r²SCAN, PBEsol and RPBE the interface binds the guest. They span 0.03 eV, or 12% of the largest."}, "cohesion": {"method": "The cell is parted between its two materials by 13 Å of vacuum, with a dipole correction, and relaxed. The change in the work of separation is the guest's energy on the faces less that in its lowest form at the interface (Rice and Wang's measure), so a positive one strengthens it and a negative one embrittles it. This is ideal brittle parting, with no plasticity, and it matters only as far as the guest gathers there. r²SCAN relaxed 10 of the potential's forms on the faces. Some places that would also draw an added Cu atom out of the perfect crystal aren't counted for an added guest. The two materials stay joined at the cell's second interface.", "lab_check": "This sort missed its lab check, of the sign of a guest's effect on adhesion. With the guest in the lowest form that counted on either face, r²SCAN (in some cases r²SCAN+rVV10) had the right sign in 12 of 13 cases where it lowers a measured adhesion, and in 6 of 11 where it raises one (3 of 11 before we found values on oxides' faces unsound, and stopped counting them). With the guest kept on the wire's face those were 9 of 13 and 9 of 11. Most of the measurements are loose, and a bare face can be far more reactive than a real one.", "doubts": ["Some of these results are doubtful; see the notes after them."], "with_the_guest_on_the_face_of_the_wire": {"form": "in place of Cu, 2.0 Å beneath the outermost plane of the face of Cu", "r²SCAN": {"site_without_the_guest": {"neighbours": "12 Cu at a mean 2.51 Å", "Voronoi_volume_A3": 11.2}, "guest_to_neighbours_A": {"Cu": [2.47, 2.48, 2.54, 2.54, 2.54, 2.55, 2.56, 2.57, 2.57, 2.57, 2.58, 2.59]}, "guest_Voronoi_volume_A3": 11.7, "largest_move_of_the_host_A": 0.08, "guest_Bader_charge_e": -0.22, "guest_Hirshfeld_moment_muB": 0.0, "change_in_work_function_eV": 0.02, "segregation_energy_eV": 0.03}, "PBEsol": {"guest_Hirshfeld_moment_muB": 0.0}, "RPBE": {"guest_Hirshfeld_moment_muB": 0.0}, "change_in_work_of_separation_eV_per_guest": {"r²SCAN": 0.29, "PBEsol": 0.26, "RPBE": 0.28}}, "with_the_guest_on_the_face_of_the_other_material": {"form": "added, 1.1 Å beyond the outermost plane of the face of AlN", "r²SCAN": {"guest_to_neighbours_A": {"N": [1.87, 2.0, 2.0]}, "largest_move_of_the_host_A": 0.29, "guest_Bader_charge_e": 1.12, "guest_Hirshfeld_moment_muB": 1.22, "change_in_work_function_eV": -0.73}, "PBEsol": {"guest_Hirshfeld_moment_muB": 1.17}, "RPBE": {"guest_Hirshfeld_moment_muB": 1.14}}, "notes_on_the_results": {"doubts": ["Relaxed again without the guest, the host of the form on the Cu ends in another form, 1.17 eV below the clean parted cell in r²SCAN. The guest's energies there count from that host. If it takes that form only once the guest has gone, they're too high by as much.", "A form on the faces that relaxed about 0.3 eV lower isn't counted, since in it the guest has sunk into the other material, or displaced one of its atoms.", "In r²SCAN, PBEsol and RPBE, on the faces, the cell without the guest is magnetic, and the guest can change its moments.", "The clean Cu parts more easily within itself, so this isn't where the joint would break, and its own atoms may also gain by staying on the other face.", "So its faces are metastable, and the value of a guest that disturbs them is unsure by up to about 1.5 eV."]}}, "structure": {"about": "The lowest form at the interface, relaxed in r²SCAN, in Å, from the guest outwards. The interface is normal to z.", "cell": [[8.849, 2.19, 0.0], [-6.321, 6.569, 0.0], [0.0, 0.0, 24.717]], "atoms": "Ru 0.00 0.00 0.00; Cu 2.52 0.04 0.07; Cu -1.30 2.16 0.07; Cu -1.22 -2.20 0.07; Cu -1.40 0.52 2.05; Cu 0.26 -1.47 2.05; Cu 1.15 0.96 2.05; Cu 1.28 0.75 -2.07; Cu -1.29 0.73 -2.07; Cu 0.01 -1.49 -2.07; Cu -2.58 -0.06 0.03; Cu 1.24 2.26 0.03; Cu 1.34 -2.21 0.03; Cu -0.02 2.92 -2.03; Cu 2.54 -1.45 -2.03; Cu -2.52 -1.48 -2.03; Cu -1.14 3.55 2.05; Cu -2.50 -2.77 2.05; Cu 3.65 -0.79 2.05; N 0.41 -1.70 3.94; N -1.67 0.51 3.94; N 1.28 1.21 3.94; Cu -3.78 2.13 0.07; Cu 3.79 0.74 -2.01; Cu -2.54 2.91 -2.01; Cu 1.26 -0.73 -4.11; Cu -1.26 -0.73 -4.11; Cu 0.00 1.46 -4.11; Cu -1.26 -3.66 -2.01; Cu 2.53 2.93 -2.02; Cu -3.80 0.72 -2.02; Cu 1.27 -3.66 -2.03; Cu 3.81 -2.21 0.05; Cu -3.92 -0.70 2.06; Cu 1.36 3.75 2.06; Cu 2.57 -3.06 2.06; Al -1.27 -1.20 4.49; Al 1.69 -0.49 4.49; Al -0.40 1.71 4.49; Cu 5.03 -0.01 0.05; Cu 0.00 -2.93 -4.10; Cu 2.54 1.46 -4.10; Cu -2.54 1.47 -4.10; Cu -5.11 0.02 0.07; N -2.52 -2.43 3.95; N 3.38 -0.96 3.95; N -0.85 3.41 3.95; Cu 2.52 -2.91 -4.08; Cu -3.79 -0.73 -4.08; Cu 1.26 3.64 -4.08; Cu 3.79 -0.72 -4.08; Cu -2.52 -2.92 -4.09; Cu -1.27 3.65 -4.09; Cu 5.05 -1.46 -2.03; Al 0.81 -3.40 4.46; Al -3.35 1.01 4.46; Al 2.55 2.41 4.46; Cu -5.06 1.46 2.19; N -4.60 -0.21 3.86; N -3.82 2.70 3.86; Cu 0.00 0.00 -6.20; Al 3.79 -2.67 4.50; Al 4.65 0.26 4.50; N -1.27 -1.21 6.41; N 1.69 -0.49 6.41; N -0.41 1.71 6.41; Cu -1.26 -2.19 -6.16; Cu -5.06 1.46 -4.08; Cu -2.53 0.01 -6.16; Cu -1.26 2.19 -6.16; Cu 2.52 0.00 -6.16; Cu -6.28 2.22 0.07; Cu 1.26 -2.19 -6.16; Cu 1.27 2.19 -6.16; Cu 6.33 -2.16 0.05; Al 0.42 -1.70 6.99; Al -1.68 0.50 6.99; Al 1.28 1.22 6.99; N 0.84 -3.41 6.38; N -3.37 0.99 6.38; N 2.54 2.43 6.38; Cu 3.79 -2.19 -6.14; Cu -3.80 2.19 -6.15; Al -2.52 -2.43 7.00; Al 3.37 -0.97 7.00; Al -0.84 3.41 7.00; N 3.79 -2.67 6.41; N 4.64 0.26 6.41; Cu 5.06 0.01 -6.14; Cu -5.05 0.01 -6.15; N -6.74 1.91 3.86; Al 6.75 -1.95 4.50; Cu 0.01 -1.46 -8.26; Cu -1.27 0.73 -8.26; Cu 1.27 0.74 -8.26; Al -4.62 -0.23 7.00; Al -3.80 2.68 7.00; Cu -2.52 -1.45 -8.20; Cu 2.52 -1.45 -8.20; Cu 0.00 2.92 -8.20; Cu -1.25 -3.66 -8.19; Cu -2.54 2.92 -8.19; Cu 3.80 0.75 -8.19; N 0.42 -1.70 8.90; N -1.68 0.50 8.90; N 1.27 1.22 8.90; Cu -3.79 0.74 -8.22; Cu 1.26 -3.65 -8.22; Cu -6.32 2.18 -6.15; Cu 6.33 -2.19 -6.14; Cu 2.54 2.92 -8.22; N 6.75 -1.94 6.41; N -2.53 -2.43 8.91; N 3.38 -0.97 8.91; N -0.84 3.41 8.91; Al -1.26 -1.20 9.50; Al 1.69 -0.48 9.50; Al -0.41 1.71 9.50; Cu 5.06 -1.46 -8.16; Al -6.73 1.94 7.00; N -4.63 -0.23 8.91; N -3.79 2.68 8.91; Al 0.84 -3.40 9.51; Al -3.36 0.98 9.51; Al 2.54 2.44 9.51; Cu -1.25 -0.75 -10.36; Cu 1.29 -0.71 -10.36; Cu -0.02 1.47 -10.36; Al 3.80 -2.67 9.51; Al 4.64 0.25 9.51; Cu 0.00 -2.93 -10.32; Cu -2.54 1.48 -10.32; Cu 2.55 1.47 -10.32; Cu -2.52 -2.93 -10.21; Cu -1.27 3.66 -10.21; Cu 3.81 -0.71 -10.21; Cu -3.77 -0.73 -10.27; Cu 2.53 -2.89 -10.27; Cu 1.25 3.64 -10.27; N -6.74 1.95 8.91; N -1.26 -1.20 11.41; N 1.68 -0.49 11.41; N -0.41 1.71 11.41; Cu -5.05 1.47 -10.34; Al 6.75 -1.94 9.51; N 0.85 -3.40 11.42; N -3.37 0.98 11.42; N 2.53 2.44 11.42; Al 0.41 -1.70 12.05; Al -1.68 0.51 12.05; Al 1.28 1.21 12.05; N 4.63 0.25 11.43; N 3.80 -2.68 11.43; Al -2.53 -2.41 12.05; Al 3.36 -0.98 12.05; Al -0.82 3.41 12.05; Al -3.79 2.67 12.07; Al -4.64 -0.23 12.07; N 6.75 -1.93 11.43; Al -6.73 1.96 12.07"}, "run_times": ["relaxations with the learned potential PET-MAD, which propose the guest's sites, 3 runs (108 to 160 atoms): 247 to 453 s each on 16 vCPUs (AMD EPYC).", "r²SCAN relaxation, 6 runs (108 to 160 atoms): 95 to 1,161 s each on 8 vCPUs (AMD EPYC, Intel Xeon).", "r²SCAN relaxation, in which at least one calculation stopped for want of memory: 716 s on 8 vCPUs (Intel Xeon).", "r²SCAN relaxation, 8 runs (109 to 161 atoms): 289 to 1,338 s each on 16 vCPUs (AMD EPYC, Intel Xeon).", "r²SCAN single point, with a search for lower electronic states, in the DFT code, 2 runs (108 to 160 atoms): 36 to 134 s each on one H200.", "r²SCAN single point, with a search for lower electronic states, in the DFT code, 2 runs (108 to 160 atoms): 680 to 1,008 s each on 16 vCPUs (AMD EPYC).", "PBEsol stresses of the perfect crystal, for its lattice, in the DFT code (1 atoms): 4 s on 16 vCPUs (AMD EPYC).", "PBEsol single point, with a search for lower electronic states, in the DFT code, 4 runs (108 to 160 atoms): 22 to 120 s each on one H200.", "RPBE stresses of the perfect crystal, for its lattice, in the DFT code (1 atoms): 5 s on 16 vCPUs (AMD EPYC).", "RPBE single point, with a search for lower electronic states, in the DFT code, 3 runs (108 to 160 atoms): 26 to 138 s each on one H200.", "RPBE single point, with a search for lower electronic states, in the DFT code, 7 runs (108 to 161 atoms): 30 to 132 s each on one H100.", "r²SCAN single point, with a search for lower electronic states, in the DFT code, 12 runs (160 to 161 atoms): 39 to 170 s each on one H100.", "PBEsol single point, with a search for lower electronic states, in the DFT code, 6 runs (160 to 161 atoms): 30 to 109 s each on one H100.", "r²SCAN relaxation (160 atoms): 32 s on one H200.", "r²SCAN relaxation, 20 runs (160 to 161 atoms): 27 to 130 s each on one H100."]}